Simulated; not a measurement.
{"formula": "CrGeIrO6", "space_group": "P4_2nm", "property": "band gap", "method": {"name": "HSE06, without phonons or spin–orbit coupling", "program": "The DFT code (and the DFT code for the ground state's spin–orbit coupling)", "known_error": "In our tests on 44 magnetic insulators of 3d metals, HSE06 missed the measured gap, mostly an edge of absorption, by 0.7 eV on average, and was usually too wide."}, "notes": ["The least direct gap is taken within one spin.", "HSE06's band edges were sought on its k-mesh, at points where the ground state's bands lie at or near their edges, and where its own levels pointed to a narrower gap. So a place that symmetry doesn't fix is usually taken from those bands, and is only rough.", "HSE06 with spin–orbit coupling isn't set up here for magnets.", "Spin–orbit coupling, which is left out, may change this gap.", "An atomic sphere holds only a third to three quarters of a 4d or 5d ion's spin.", "Coordinates of k are in the reciprocal axes of the conventional cell.", "The remaining notes are on the crystal's structure and ground state.", "The ground state's two gaps alone don't show whether spin–orbit coupling has inverted the bands.", "The magnetic orders were compared without spin–orbit coupling, which is strong on Ir, and can change which is lowest.", "r²SCAN+U can choose the wrong magnetic order, or give one to a crystal that really has none."], "caution": "Some of these results are doubtful; see the notes after them.", "values": {"band_gap_eV": 0.91, "gap_type": "indirect, but nearly direct", "valence_top_at": "A", "conduction_bottom_at": "M", "least_direct_gap_eV": 0.94, "least_direct_gap_at": "near k = (0.5, 0.5, 0.07)", "band_gap_with_spin_orbit_eV": null, "sizes_of_the_largest_moments_within_atomic_spheres_μB": {"Cr": 2.35, "Ir": 0.8, "O": 0.13}}, "structure": {"cell": {"a": 4.46, "c": 9.004}, "sites": [["Cr", "2a", 0, 0, 0], ["Ge", "2a", 0, 0, 0.3317], ["Ir", "2a", 0, 0, 0.6654], ["O", "4c", 0.192, 0.192, 0.4948], ["O", "4c", 0.192, 0.192, 0.1698], ["O", "4c", 0.1992, 0.1992, 0.8352]], "relaxed_in": "r²SCAN+U (U = 1 eV on Cr)", "starting_structure": "a calculated one from the Alexandria database"}, "ground_state": {"method": "r²SCAN+U", "program": "The DFT code, and the DFT code for spin–orbit coupling, in r²SCAN's locally collinear form", "energy_above_hull_meV_per_atom": 18, "band_gap_eV": 0.12, "band_gap_with_spin_orbit_eV": 0.31, "magnetic_order": "ferrimagnetic"}, "notes_on_the_results": {"notes": ["Both edges belong to the majority spin.", "HSE06 can hold up moments and open a false gap in a compound of a 4d or 5d metal that is really a metal, as many ruthenates and molybdates are.", "The remaining notes are on the crystal's structure and ground state.", "That build's U acts on slightly different orbitals, and its runs started from the ground state's moments, but not from its filling of the orbitals. The two runs' gaps are 0.31 eV with the coupling and 0.15 eV without it. The gap with the coupling is given as it stands, so its difference from the ground state's own gap includes the change of PAW data.", "With spin–orbit coupling, Ir's spin density can point many ways within each atom, and r²SCAN has no unique form for that. The run with it takes the locally collinear form, which follows the spin's direction at each point. The gap and Ir's spin can depend strongly on that choice, and on the code. The projected form, which is the DFT code's default and takes only the spin along one axis, tends to give narrower gaps, and the multicollinear form wider ones. None is known to be the most accurate."]}, "run_times": {"this_property": ["HSE06 single point with band energies, 4 runs (18 atoms, 75 k-points, spin-polarised): from 60 s (bands at 6 k-points) to 89 s (bands at 8 k-points) on 16 vCPUs, summing to 5.0 min.", "PBEsol+U single point, 6 runs (18 atoms, 16 k-points, spin-polarised): 8 to 13 s each on 4 vCPUs (AMD EPYC), summing to 63 s.", "PBEsol+U search for the lowest filling of the orbitals (18 atoms, 16 k-points, spin-polarised, light settings): 15 s on 4 vCPUs (AMD EPYC).", "Together these used 85 vCPU-minutes."]}}